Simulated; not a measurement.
{"formula": "YICl", "space_group": "C2/m", "property": "electric field gradients and quadrupole couplings", "method": {"name": "r²SCAN+rVV10", "program": "dft", "known_error": "In our tests on 74 crystals, none a known magnet or with a U, 83 quadrupole couplings lay typically 10% from the measured ones, but small ones can be far off, and in four salts with nearly degenerate d orbitals Fe's Mössbauer splittings were mostly 1.6 to 3 times too large."}, "notes": ["The gradients are for atoms at rest. Vzz is the tensor's principal value of largest size. A coupling is the size of eQVzz/h, for the isotope's tabulated quadrupole moment Q (Stone, IAEA, INDC(NDS)-0833, 2021).", "Spin–orbit coupling is left out, which can move the gradients at and beside I. In our tests it moved some heavy elements' by next to nothing, and Bi's in Bi₂Se₃ by over half.", "The gradients are those of the magnetic state, whose order, uneven filling of the orbitals or slight distortion can give a site a gradient or an asymmetry that the structure's symmetry forbids. Where it makes a site's atoms differ, the largest is given. An NQR line leaves out the hyperfine field of that order, which would split it.", "The remaining notes are on the crystal's structure and ground state.", "Without a U, the gap in r²SCAN+rVV10 of a compound with moments on an open d shell can be several times too narrow.", "r²SCAN+rVV10 can choose the wrong magnetic order, or give one to a crystal that really has none."], "structure": {"cell": {"a": 14.792, "b": 3.928, "c": 6.766, "beta": 106.86}, "sites": [["Y", "4i", 0.249, 0, 0.2833], ["I", "4i", 0.4101, 0, 0.6954], ["Cl", "4i", 0.154, 0, 0.8591]], "relaxed_in": "r²SCAN+rVV10", "starting_structure": "a calculated one from the Alexandria database"}, "values": {"sites": {"Y": {"Vzz_1e21_V_per_m2": -2.18, "asymmetry": 0.39}, "I": {"Vzz_1e21_V_per_m2": 9.69, "asymmetry": 0.31, "isotope": "127I", "quadrupole_coupling_size_MHz": 161, "highest_NQR_line_MHz": 47.5}, "Cl": {"Vzz_1e21_V_per_m2": -2.44, "asymmetry": 0.37, "Vzz_axis": "at 68° to its shortest bond (to Y)", "isotope": "35Cl", "quadrupole_coupling_size_MHz": 4.81, "highest_NQR_line_MHz": 2.46}}}, "ground_state": {"method": "r²SCAN+rVV10", "program": "dft", "energy_above_hull_meV_per_atom": 44, "magnetic_order": "antiferromagnetic"}, "notes_on_the_results": {"notes": ["By Löwdin's projections, Cl's p orbital along the axis of Vzz holds 1.85 electrons, and the two across it 1.80 each on average. These counts move charge from anions to cations, so they compare only between sites with like neighbours, and to about 0.03 electron. In our tests an imbalance of under 0.2 electron followed the gradient poorly.", "The remaining notes are on the crystal's structure and ground state.", "The crystal's relaxation began in space group P-1 with 6 atoms in the primitive cell, and ended within 0.03 Å of the higher symmetry of space group C2/m."]}, "run_times": {"this_property": ["r²SCAN+rVV10 single point with electric field gradients (12 atoms, 140 k-points, spin-polarised): 29 s on 16 vCPUs (Intel Xeon).", "r²SCAN+rVV10 single point (12 atoms, 140 k-points, spin-polarised): 62 s on 16 vCPUs (Intel Xeon).", "Together these used 24 vCPU-minutes."]}}